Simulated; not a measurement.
{"series": "Guests put into the same voids of amorphous Ta₅₀N₃₂O₁₈, in which only the guest changes", "guest": "Sb", "host": "amorphous Ta₅₀N₃₂O₁₈", "what": "One extra Sb atom, put in turn into each cell's roomiest void and the roomiest that lies 4.5 Å or more from that, and the lowest way that was found out of the place in which it comes to rest. That can be the site of a host atom, which it has pushed away. These are single hops, often uphill or with neighbours moving too, and not a path across the film.", "method": "Plane-wave PAW DFT in our DFT code, in neutral cells at the host's own lattice, with a Gaussian smearing of 0.1 eV and no vibrational terms. r²SCAN relaxed the atoms to about 0.025 eV/Å, and ran climbing-image elastic bands to 0.06, at the one k-point (¼, ¼, ¼) and without the program's default test that a top has only one unstable direction. Its energies are single points with a search for lower electronic states, on a shifted 2×2×2 mesh, with a smooth cutoff centred on 540 eV, and are extrapolated to no smearing. PBEsol and RPBE have the same structures, scaled to the host's volume in that functional, with no relaxation or search of their own, so a very low barrier can come out negative. They start from r²SCAN's state, or for a foreign guest from V to Ni afresh, with a moment on it.", "search": "The learned potential PET-MAD-S 1.6 let the guest fall, up to six times, to any lower state that it found within 2 Å or behind a barrier under 0.3 eV. It then pulled it in up to 16 directions until it rested in a well 2 Å or more away, and relaxed up to six of those paths. r²SCAN ran up to four of the lowest. From r²SCAN's start, another learned potential then made bands to up to 32 points around the guest, and r²SCAN ran up to three of the lowest. Where r²SCAN met a lower start, both searches proposed again from there, for up to six rounds in all. r²SCAN's lowest band from the last start that moves the guest 1.8 Å or more is given, with any that ends in a well preferred. In 1 of the voids a like guest's result pointed to a much lower path or site, so its path, or its whole structure with this guest in its place, was tried too, with more rounds from any lower start. ", "definitions": "The solution energy is the cell's with the guest, less the host's and that of an atom of the guest's element. Where the host relaxed to a lower state once the guest was taken out, that state is the reference (host_settled_by_eV). The barrier is the path's top over its start, and the top over the element is the sum of those two. Any settling of the glass along the path counts in its top and end. Where the guest's resting place includes the chief moves of a still lower state, which the same cell reached once a guest was taken out in another run, that one is the reference (host_settled_in_another_run_by_eV). An element's reference is its crystal, relaxed in each functional: rhombohedral Sb. A rate is (kT/h) exp(−barrier/kT), with that prefactor assumed, for a guest that is already at the start. It ignores the hop back, and so is no rate of diffusion. Neighbours lie within 0.45 Å of the sum of the two covalent radii. Charges and volumes are Bader's, and are null where the program warned of unstable basins at or beside the guest, and for Be, whose charges proved erratic. Moments are Hirshfeld's, and in a host that is otherwise no magnet a small one on the cell alone may be an artefact. atoms_near lists those within 3.6 Å of the guest, by their x, y and z from it in Å. band is at the one k-point, and gives each image's distance of the guest from its start in Å, and its energy in eV. Of the other bands, an unfinished one was usually stopped as too high, so its top is no saddle, and one to no well ends under 0.05 eV below its top. band's_warnings are the program's own codes. estimated_change_at_a_relaxed_volume_eV comes from the pressures and the bulk modulus, and isn't included in any value.", "lab_check": "This missed its check. It rests on three loose measurements of Cu's activation energy, with a mark of 25% on average. The last probably includes the energy of solution, and our mean top over the element is 58% under it. We found no value that we could use for amorphous Ta–N, Ta–Si–N, Ti–Si–N, W–N or a carbide. In 32 scored cases in metallic glasses the same barrier was on average 53% off, and too low in all. So these single hops' barriers and rates shouldn't be taken for those of long-range diffusion. No solution energy was checked.", "known_errors": "Sites differ, so in nitrides and carbides a case's mean solution energy has a standard error of about 0.24 eV (34% of its typical size), and its mean barrier one of 0.23 eV (18%). In other hosts those are 0.16 eV (26%) and 0.18 eV (16%). A missed path leaves a barrier too high, and a missed site leaves a solution energy too high and usually its barrier too low. A settling of the glass that no run exposed counts as binding, and leaves a solution energy too low. The later rounds of the search lowered the first round's top by over 0.1 eV in 161 of 791 voids. In 5% of hops the motion across the top is chiefly the host's, so the barrier of the guest's own step may differ. In 15 cases, a search twice as hard from another seed moved 90 solution energies by a mean of 0.24 eV (31% of their mean size): 22 down and 14 up by over 0.1 eV, and at worst by 2.0. It moved 88 barriers by a mean of 0.29 eV (22% of their mean size): 22 down and 24 up by over 0.1 eV, and at worst by 2.5. It moved those 15 cases' mean barriers by a mean of 0.16 eV (12% of their mean size). Going from the one k-point to the mesh moved 1309 barriers of voids and vacancies by a mean of 0.05 eV (5% of their mean size), and a 3×3×3 mesh then moved 16 voids' barriers by a mean of 0.02 eV (1% of their mean size). VASP's r²SCAN, on the same structures, differed from 23 barriers by a mean of 0.005 eV (0.5% of their mean size). The test of a top's order left 13 voids' barriers unchanged, 12 of them in metallic glasses. Three more, in trial cells of nitrides, gave no comparison, as the repeat found a lower start. No larger cell was tried.", "the_host": {"cells": "3 periodic cells with no surface, chosen from four or five for a low energy and no strong Bragg peak, though so small a cell can be partly ordered or demixed. Learned potentials quenched them from the melt (NEP89, under 1 GPa, at about 100 and 600 K/ps; PET-MAD-S 1.6 at about 300 K/ps), with springs to keep hot anions from pairing. The learned PET-MAD-S 1.6 annealed each briefly and kept whichever of 410 or more local disturbances, swaps of unlike atoms among them, lowered it, and r²SCAN relaxed it to about zero stress. Such a glass can still settle further, and a deposited film can be more porous, less pure or crystalline.", "atoms_in_a_cell": {"N": 36, "O": 20, "Ta": 56}, "in_r²SCAN_without_spin": {"density_g_cm3": 13.16, "one_cell's_rough_bulk_modulus_GPa": 230, "states_at_the_Fermi_level_per_eV_and_atom": 0.28, "mean_Bader_charges_e": {"N": -1.71, "O": -1.29, "Ta": 1.56}}}, "over_the_voids": {"solution_energy_eV": {"count": 6, "mean": {"r²SCAN": 0.96, "PBEsol": 0.71, "RPBE": 1.46}, "r²SCAN's_range": [1.78], "r²SCAN's_standard_error": 0.33, "methods'_agreement_beyond_0.05_eV": {"on_each_member's_sign": {"agree": 4, "disagree": 2}, "on_each_pair's_order": {"agree": 13, "disagree": 0, "too_close_to_tell": 2}}}, "barrier_eV": {"count": 6, "mean": {"r²SCAN": 2.39, "PBEsol": 2.33, "RPBE": 2.17}, "r²SCAN's_range": [4.55], "r²SCAN's_standard_error": 0.5, "methods'_agreement_beyond_0.05_eV": {"on_each_member's_sign": {"agree": 6, "disagree": 0}, "on_each_pair's_order": {"agree": 13, "disagree": 1, "too_close_to_tell": 1}}}, "top_over_the_element_eV": {"count": 6, "mean": {"r²SCAN": 3.36, "PBEsol": 3.05, "RPBE": 3.63}, "r²SCAN's_range": [5.36], "r²SCAN's_standard_error": 0.54, "methods'_agreement_beyond_0.05_eV": {"on_each_member's_sign": {"agree": 6, "disagree": 0}, "on_each_pair's_order": {"agree": 14, "disagree": 1}}}}, "voids": [{"cell": 1, "solution_energy_eV": {"r²SCAN": 0.81, "PBEsol": 0.29, "RPBE": 1.02}, "barrier_eV": {"r²SCAN": 4.55, "PBEsol": 4.42, "RPBE": 4.29}, "top_over_the_element_eV": {"r²SCAN": 5.36, "PBEsol": 4.71, "RPBE": 5.31}, "end_over_start_eV": {"r²SCAN": 4.29, "PBEsol": 4.24, "RPBE": 4.1}, "log10_of_the_hop's_rate_per_s": {"100 °C": {"r²SCAN": -48.6, "PBEsol": -46.8, "RPBE": -45.1, "spread": 3.5}, "400 °C": {"r²SCAN": -21.0, "PBEsol": -19.9, "RPBE": -19.0, "spread": 2.0}}, "in_r²SCAN": {"start's_distance_from_the_void_Å": 2.6, "at_the_start": {"neighbours": {"Ta": {"count": 8, "shortest_Å": 2.74, "mean_Å": 3.07}}, "charge_e": -0.81, "volume_Å³": 27.7, "moment_μB": 0.0}, "host_atoms_displaced_over_1_Å_at_the_start": {"N": 2, "Ta": 1}, "rise_in_the_cell's_pressure_on_insertion_GPa": 4.22, "estimated_change_at_a_relaxed_volume_eV": {"solution_energy": -0.33, "barrier": -0.25}, "at_the_top": {"neighbours": {"N": {"count": 1, "shortest_Å": 2.04, "mean_Å": 2.04}, "Ta": {"count": 6, "shortest_Å": 2.66, "mean_Å": 3.09}}, "charge_e": 0.17, "volume_Å³": 24.5, "moment_μB": 0.0}, "moving_most_across_the_top": "the guest", "at_the_end": {"neighbours": {"N": {"count": 1, "shortest_Å": 2.07, "mean_Å": 2.07}, "Ta": {"count": 5, "shortest_Å": 2.77, "mean_Å": 2.85}}, "charge_e": 0.11, "volume_Å³": 22.7, "moment_μB": 0.0}, "jump_Å": 2.69, "neighbours_left_behind": 6, "other_atoms_that_moved_over_1_Å": ["Ta 2.3", "O 1.4", "O 1.1", "N 1.0"], "band": [[0.0, 0.0], [0.1, 0.45], [0.0, 0.87], [0.1, 0.53], [0.1, 0.71], [0.2, 1.44], [0.3, 2.11], [0.6, 2.6], [1.4, 3.96], [2.1, 4.62], [2.7, 4.32]], "moved_with_spin": false, "rise_in_the_cell's_pressure_from_start_to_top_GPa": 1.39}}, {"cell": 1, "doubts": ["Some of these results are doubtful; see the notes after them."], "solution_energy_eV": {"r²SCAN": 1.78, "PBEsol": 1.42, "RPBE": 2.17}, "barrier_eV": {"r²SCAN": 2.23, "PBEsol": 1.96, "RPBE": 2.17}, "top_over_the_element_eV": {"r²SCAN": 4.01, "PBEsol": 3.38, "RPBE": 4.34}, "end_over_start_eV": {"r²SCAN": 1.46, "PBEsol": 1.17, "RPBE": 1.55}, "log10_of_the_hop's_rate_per_s": {"100 °C": {"r²SCAN": -17.3, "PBEsol": -13.5, "RPBE": -16.4, "spread": 3.8}, "400 °C": {"r²SCAN": -3.6, "PBEsol": -1.5, "RPBE": -3.1, "spread": 2.1}}, "host_settled_by_eV": {"r²SCAN": 0.33}, "in_r²SCAN": {"start's_distance_from_the_void_Å": 1.6, "at_the_start": {"neighbours": {"O": {"count": 2, "shortest_Å": 2.21, "mean_Å": 2.29}, "Ta": {"count": 6, "shortest_Å": 2.78, "mean_Å": 3.1}}, "charge_e": 0.19, "volume_Å³": 23.2, "moment_μB": 0.0}, "host_atoms_displaced_over_1_Å_at_the_start": {"N": 1, "O": 2}, "rise_in_the_cell's_pressure_on_insertion_GPa": 1.46, "estimated_change_at_a_relaxed_volume_eV": {"solution_energy": -0.07, "barrier": -0.06}, "at_the_top": {"neighbours": {"O": {"count": 2, "shortest_Å": 2.11, "mean_Å": 2.14}, "Ta": {"count": 3, "shortest_Å": 2.71, "mean_Å": 2.92}}, "charge_e": 0.7, "volume_Å³": 22.4, "moment_μB": 0.0}, "moving_most_across_the_top": "the guest", "at_the_end": {"neighbours": {"O": {"count": 3, "shortest_Å": 2.03, "mean_Å": 2.09}, "Ta": {"count": 5, "shortest_Å": 2.73, "mean_Å": 3.09}}, "charge_e": 1.05, "volume_Å³": 19.7, "moment_μB": 0.0}, "jump_Å": 2.58, "neighbours_left_behind": 6, "other_atoms_that_moved_over_1_Å": ["O 1.4", "O 1.1"], "band": [[0.0, 0.0], [0.2, 0.15], [0.5, 0.71], [0.5, 0.58], [0.4, 0.85], [0.8, 1.34], [1.5, 2.23], [2.1, 1.83], [2.2, 1.91], [2.5, 1.57], [2.6, 1.44]], "other_bands'_tops_eV": ["2.40 (unfinished)", "2.40 (unfinished)", "2.84 (unfinished)", "7.10 (unfinished)"], "moved_with_spin": false, "rise_in_the_cell's_pressure_from_start_to_top_GPa": 0.69}, "notes_on_the_results": {"doubts": ["The host settled by 0.3 eV around this guest, so its cell is no longer quite the one that other guests met."]}}, {"cell": 2, "barrier_eV": {"r²SCAN": 1.85, "PBEsol": 1.62, "RPBE": 1.75}, "end_over_start_eV": {"r²SCAN": 1.52, "PBEsol": 1.41, "RPBE": 1.44}, "log10_of_the_hop's_rate_per_s": {"100 °C": {"r²SCAN": -12.1, "PBEsol": -9.0, "RPBE": -10.7, "spread": 3.1}, "400 °C": {"r²SCAN": -0.7, "PBEsol": 1.0, "RPBE": 0.1, "spread": 1.7}}, "in_r²SCAN": {"start's_distance_from_the_void_Å": 1.2, "at_the_start": {"neighbours": {"Ta": {"count": 5, "shortest_Å": 2.73, "mean_Å": 2.9}}, "charge_e": -0.71, "volume_Å³": 30.1, "moment_μB": 0.0}, "host_atoms_displaced_over_1_Å_at_the_start": {"N": 3, "O": 2}, "rise_in_the_cell's_pressure_on_insertion_GPa": 1.7, "estimated_change_at_a_relaxed_volume_eV": {"solution_energy": -0.06, "barrier": -0.03}, "at_the_top": {"neighbours": {"Ta": {"count": 5, "shortest_Å": 2.78, "mean_Å": 3.02}}, "charge_e": -0.53, "volume_Å³": 30.3, "moment_μB": 0.0, "atoms_near": "O 2.56 -0.05 0.82; O -1.53 -1.63 1.59; Ta 0.51 -2.30 1.48; Ta 1.23 0.17 -2.55; Ta -2.55 0.40 1.46; O -0.03 1.67 -2.48; Ta 0.56 2.94 -0.98; N -0.93 3.00 0.26; O -2.97 0.97 -0.44; O 0.55 -1.03 3.07; O 2.51 -1.37 -1.76; O -1.02 1.20 2.97; Ta 0.18 2.70 2.01; N 2.44 2.44 -0.69"}, "moving_most_across_the_top": "the guest", "at_the_end": {"neighbours": {"Ta": {"count": 5, "shortest_Å": 2.83, "mean_Å": 2.97}}, "charge_e": -0.56, "volume_Å³": 29.8, "moment_μB": 0.0}, "jump_Å": 2.21, "neighbours_left_behind": 3, "other_atoms_that_moved_over_1_Å": ["O 1.8"], "band": [[0.0, 0.0], [0.2, 0.29], [0.4, 0.11], [0.4, 0.22], [0.2, 0.53], [0.1, 0.74], [0.0, 0.36], [0.2, 0.75], [0.9, 1.3], [1.9, 1.84], [2.2, 1.48]], "other_bands'_tops_eV": ["3.22 (unfinished)", "3.25 (unfinished)"], "moved_with_spin": false, "rise_in_the_cell's_pressure_from_start_to_top_GPa": 0.35}}, {"cell": 2, "solution_energy_eV": {"r²SCAN": 1.78, "PBEsol": 1.78, "RPBE": 2.37}, "barrier_eV": {"r²SCAN": 2.14, "PBEsol": 2.02, "RPBE": 1.75}, "top_over_the_element_eV": {"r²SCAN": 3.92, "PBEsol": 3.8, "RPBE": 4.12}, "end_over_start_eV": {"r²SCAN": -0.78, "PBEsol": -0.68, "RPBE": -0.98}, "log10_of_the_hop's_rate_per_s": {"100 °C": {"r²SCAN": -16.1, "PBEsol": -14.4, "RPBE": -10.8, "spread": 5.3}, "400 °C": {"r²SCAN": -2.9, "PBEsol": -2.0, "RPBE": 0.0, "spread": 2.9}}, "in_r²SCAN": {"start's_distance_from_the_void_Å": 1.6, "at_the_start": {"neighbours": {"Ta": {"count": 8, "shortest_Å": 2.67, "mean_Å": 3.01}}, "charge_e": -0.99, "volume_Å³": 27.5, "moment_μB": 0.0}, "host_atoms_displaced_over_1_Å_at_the_start": {"N": 2, "O": 2, "Ta": 3}, "rise_in_the_cell's_pressure_on_insertion_GPa": 2.86, "estimated_change_at_a_relaxed_volume_eV": {"solution_energy": -0.17, "barrier": -0.12}, "at_the_top": {"neighbours": {"Ta": {"count": 6, "shortest_Å": 2.61, "mean_Å": 2.8}}, "charge_e": -0.93, "volume_Å³": 28.9, "moment_μB": 0.0}, "moving_most_across_the_top": "O, 3.1 Å from the guest", "at_the_end": {"neighbours": {"Ta": {"count": 6, "shortest_Å": 2.67, "mean_Å": 2.85}}, "charge_e": -0.83, "volume_Å³": 28.6, "moment_μB": 0.0}, "jump_Å": 2.12, "neighbours_left_behind": 4, "other_atoms_that_moved_over_1_Å": ["O 2.5", "Ta 2.0", "Ta 1.9", "N 1.1", "N 1.1"], "band": [[0.0, 0.0], [0.1, 0.22], [0.3, 0.66], [1.1, 1.59], [1.7, 2.08], [2.0, 1.14], [2.1, 0.55], [2.2, 0.23], [2.5, -0.23], [2.5, -0.54], [2.1, -0.82]], "moved_with_spin": false}}, {"cell": 3, "barrier_eV": {"PBEsol": 0.68, "RPBE": 0.6}, "end_over_start_eV": {"PBEsol": 0.05, "RPBE": -0.19}, "log10_of_the_hop's_rate_per_s": {"100 °C": {"r²SCAN": 1.8, "PBEsol": 3.7, "RPBE": 4.8, "spread": 3.0}, "400 °C": {"r²SCAN": 7.0, "PBEsol": 8.1, "RPBE": 8.7, "spread": 1.7}}, "host_settled_in_another_run_by_eV": {"r²SCAN": 0.21}, "in_r²SCAN": {"start's_distance_from_the_void_Å": 1.6, "at_the_start": {"neighbours": {"Ta": {"count": 5, "shortest_Å": 2.97, "mean_Å": 3.05}}, "charge_e": -0.76, "volume_Å³": 33.1, "moment_μB": 0.0, "atoms_near": "N 1.37 -2.14 -1.35; O 0.24 2.46 -1.62; Ta -0.13 -2.95 -0.25; Ta 1.28 -0.60 -2.62; Ta 2.22 1.16 1.67; Ta -0.87 1.96 2.18; N -2.48 0.88 1.84; Ta 2.74 -1.71 0.17; O 0.68 0.91 3.07; O 2.18 -1.09 2.21; O 1.03 2.81 1.58; N 3.35 0.32 0.33; O -0.09 0.83 -3.30; O -1.41 -2.49 -1.91; N -2.75 2.12 -0.88"}, "host_atoms_displaced_over_1_Å_at_the_start": {"O": 2}, "rise_in_the_cell's_pressure_on_insertion_GPa": 0.83, "estimated_change_at_a_relaxed_volume_eV": {"solution_energy": -0.04, "barrier": -0.03}, "at_the_top": {"neighbours": {"Ta": {"count": 5, "shortest_Å": 2.95, "mean_Å": 3.09}}, "charge_e": -0.63, "volume_Å³": 33.3, "moment_μB": 0.0}, "moving_most_across_the_top": "O, 3.2 Å from the guest", "at_the_end": {"neighbours": {"N": {"count": 1, "shortest_Å": 2.32, "mean_Å": 2.32}, "O": {"count": 1, "shortest_Å": 2.34, "mean_Å": 2.34}, "Ta": {"count": 5, "shortest_Å": 2.8, "mean_Å": 3.21}}, "charge_e": 0.21, "volume_Å³": 29.3, "moment_μB": 0.0}, "jump_Å": 2.27, "neighbours_left_behind": 4, "other_atoms_that_moved_over_1_Å": ["O 1.7"], "band": [[0.0, 0.0], [0.2, 0.23], [0.8], [1.0, 0.29], [1.4, 0.43], [2.2, 0.27], [2.3, 0.26]], "band's_warnings": ["neb_end_point"], "other_bands'_tops_eV": ["4.14"], "moved_with_spin": false, "rise_in_the_cell's_pressure_from_start_to_top_GPa": 0.39}}, {"cell": 3, "took_the_site_of_a_host_atom": "Ta", "solution_energy_eV": {"r²SCAN": 0.13, "PBEsol": -0.21, "RPBE": 0.61}, "barrier_eV": {"r²SCAN": 2.74, "PBEsol": 3.3, "RPBE": 2.45}, "top_over_the_element_eV": {"r²SCAN": 2.87, "PBEsol": 3.09, "RPBE": 3.05}, "end_over_start_eV": {"r²SCAN": 1.18, "PBEsol": 1.65, "RPBE": 1.0}, "log10_of_the_hop's_rate_per_s": {"100 °C": {"r²SCAN": -24.1, "PBEsol": -31.7, "RPBE": -20.2, "spread": 11.5}, "400 °C": {"r²SCAN": -7.3, "PBEsol": -11.6, "RPBE": -5.2, "spread": 6.4}}, "in_r²SCAN": {"start's_distance_from_the_void_Å": 2.6, "at_the_start": {"neighbours": {"Ta": {"count": 8, "shortest_Å": 2.81, "mean_Å": 3.07}}, "charge_e": -0.83, "volume_Å³": 28.2, "moment_μB": 0.0}, "host_atoms_displaced_over_1_Å_at_the_start": {"N": 3, "Ta": 3}, "rise_in_the_cell's_pressure_on_insertion_GPa": 2.67, "estimated_change_at_a_relaxed_volume_eV": {"solution_energy": -0.13, "barrier": -0.54}, "at_the_top": {"neighbours": {"Ta": {"count": 7, "shortest_Å": 2.74, "mean_Å": 2.96}}, "charge_e": -0.88, "volume_Å³": 27.0, "moment_μB": 0.0}, "moving_most_across_the_top": "N, 3.4 Å from the guest", "at_the_end": {"neighbours": {"Ta": {"count": 7, "shortest_Å": 2.69, "mean_Å": 2.92}}, "charge_e": -0.94, "volume_Å³": 26.7, "moment_μB": 0.0}, "jump_Å": 2.02, "neighbours_left_behind": 5, "other_atoms_that_moved_over_1_Å": ["O 1.9", "N 1.8", "O 1.5", "N 1.1"], "band": [[0.0, 0.0], [0.1, 0.67], [0.1, 0.61], [0.1, 0.68], [0.3, 1.54], [0.2, 0.49], [0.3, 1.01], [1.4, 1.78], [1.9, 2.75], [2.0, 0.96], [2.0, 1.05]], "band's_warnings": ["neb_end_point"], "other_bands'_tops_eV": ["7.02 (unfinished)"], "moved_with_spin": false, "rise_in_the_cell's_pressure_from_start_to_top_GPa": 3.3}}], "run_times": ["a search for paths on the learned potential PET-MAD-S 1.6 (113 atoms): 5,575 s on 16 vCPUs (AMD EPYC).", "r²SCAN relaxations and elastic bands in our DFT code, for a guest in a void, 19 runs (113 atoms): 18 to 293 s each on one H100.", "searches for saddles and their ends with a learned potential, and not DFT, 10 runs (113 atoms): 22 to 221 s each on one shared H100.", "searches for lower electronic states, and single points in r²SCAN, PBEsol and RPBE, in our DFT code, 9 runs (112 to 113 atoms): 52 to 165 s each on one H100.", "a search for paths on the learned potential PET-MAD-S 1.6, 5 runs (113 atoms): 1,641 to 3,007 s each on 4 vCPUs (AMD EPYC, AMD EPYC 9755, Intel Xeon).", "r²SCAN relaxation of an element's crystal in our DFT code (2 atoms): 23 s on 8 vCPUs (AMD EPYC 9755).", "PBEsol relaxation of an element's crystal in our DFT code (2 atoms): 16 s on 8 vCPUs (AMD EPYC 9755).", "RPBE relaxation of an element's crystal in our DFT code (2 atoms): 16 s on 8 vCPUs (AMD EPYC 9755).", "searches for lower electronic states, and single points in r²SCAN, PBEsol and RPBE, in our DFT code, 2 runs (112 atoms): 53 to 59 s each on one H200."]}